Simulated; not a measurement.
{"formula": "Ni3Rh7", "space_group": "C2/m", "property": "relaxed structure and formation energy", "method": {"name": "r²SCAN", "program": "dft", "known_error": "On magnetic metals in our tests, it missed measured formation enthalpies by 0.08 eV per atom and volumes by 2% on average. Its competing phases and elements may have used any of our builds. Put on one zero, their energies agreed within 0.13 meV per atom in nine of ten, but about one magnetic run in fifty ended in another state."}, "notes": ["A learned potential took the relaxation's first steps, and DFT finished it. No distortion of lower symmetry was looked for, except any that an order of spins or orbitals brings, so the crystal may be unstable against one.", "The hull is built from a list of measured and predicted phases of these elements, in the same method. Most of those were relaxed by a learned potential and then loosely by DFT, which in a few left the potential's cell as it was.", "In our tests the cohesive energies of 22 transition metals missed by 0.4 eV per atom on average, and a compound carries its elements' errors in proportion.", "The states at the Fermi level are averaged over about 0.1 eV.", "A label such as Ni1 counts that element's sites, in the structure's order.", "The formation energy is relative to ferromagnetic fcc Ni and fcc Rh.", "Our list of phases has no other structure of this formula, so none was compared.", "r²SCAN can give a metal moments that are too large, or that the real one lacks, and can choose the wrong order."], "structure": {"cell": {"a": 13.452, "b": 3.729, "c": 5.28, "beta": 101.45}, "sites": [["Ni", "2a", 0, 0, 0], ["Ni", "4i", 0.1998, 0, 0.5968], ["Rh", "2c", 0, 0, 0.5], ["Rh", "4i", 0.2009, 0, 0.1052], ["Rh", "4i", 0.3983, 0, 0.6997], ["Rh", "4i", 0.4002, 0, 0.1993]], "relaxed_in": "r²SCAN", "before_relaxation": {"source": "a calculated one from the Alexandria database", "space_group": "C2/m", "cell": {"a": 13.587, "b": 3.781, "c": 5.337, "beta": 101.63}, "sites": [["Ni", "2a", 0, 0, 0], ["Ni", "4i", 0.1995, 0, 0.598], ["Rh", "2c", 0, 0, 0.5], ["Rh", "4i", 0.2013, 0, 0.1066], ["Rh", "4i", 0.3981, 0, 0.6979], ["Rh", "4i", 0.4003, 0, 0.1976]]}}, "values": {"formation_energy_eV_per_atom": 0.03, "energy_above_hull_meV_per_atom": 31, "cohesive_energy_eV_per_atom": 5.17, "band_gap_eV": 0.0, "states_at_fermi_level_per_eV_per_atom": 1.09, "unenhanced_sommerfeld_coefficient_mJ_per_K2_per_mol_of_atoms": 2.57, "density_g_per_cm3": 11.47, "volume_Å3_per_atom": 12.98, "magnetic_order": "ferromagnetic", "kind_of_order_is_decided_in_this_method": true, "net_moment_μB_per_formula_unit": 6.39, "dimensions_of_bonding": 3, "is_polar": false, "nearest_neighbours_Å": {"Ni–Rh": 2.6, "Rh–Rh": 2.62}, "neighbours": {"Ni1": "12 Rh (6 at 2.64 and 6 at 2.65 Å) [cuboctahedron]", "Ni2": "10 Rh at 2.60 to 2.68 Å and 2 Ni at 2.63 Å [cuboctahedron]", "Rh1": "4 Ni (2 at 2.63 and 2 at 2.64 Å) and 8 Rh (4 at 2.64 and 4 at 2.65 Å) [cuboctahedron]", "Rh2": "5 Ni at 2.60 to 2.68 Å and 7 Rh (2 at 2.62, 1 at 2.63 and 4 at 2.65 Å) [cuboctahedron]", "Rh3": "5 Ni (3 at 2.62 and 2 at 2.65 Å) and 7 Rh at 2.62 to 2.66 Å [cuboctahedron]", "Rh4": "8 Rh at 2.63 to 2.66 Å and 4 Ni (2 at 2.64 and 2 at 2.65 Å) [cuboctahedron]"}, "lowest_mixture_of_other_formulas": [{"formula": "Rh", "share_of_atoms": 0.625}, {"formula": "Ni4Rh", "space_group": "I4/m", "share_of_atoms": 0.375, "formation_energy_eV_per_atom": -0.002, "structure_is_from": "Alexandria"}], "energy_above_that_mixture_meV_per_atom": 31}, "run_times": {"relaxation_and_ground_state": ["The learned potential PET-OMat, first guess at the structure, which DFT may not use (10 atoms): 8 s on 4 vCPUs (AMD EPYC).", "r²SCAN single point, 2 runs (10 atoms): 31 s (80 k-points, spin-polarised) and 34 s (360 k-points, light settings) on 4 vCPUs (Intel Xeon).", "r²SCAN single point, 14 runs (10 atoms): from 10 s (360 k-points, spin-polarised, light settings) to 52 s (756 k-points, spin-polarised) on 16 vCPUs (Intel Xeon), summing to 6.0 min.", "r²SCAN relaxation, 4 runs (10 atoms): from 17 s (315 k-points, 5 steps) to 50 s (756 k-points, spin-polarised, 4 steps) on 16 vCPUs (Intel Xeon), summing to 2.0 min.", "r²SCAN single point with band energies (10 atoms, 756 k-points, bands at 432 k-points, spin-polarised): 79 s on 16 vCPUs (Intel Xeon).", "Together these used 2.6 vCPU-hours."]}}